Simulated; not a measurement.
{"formula": "SbO2F", "space_group": "Cc", "property": "Mössbauer parameters", "of": {"nucleus": "121Sb"}, "method": {"name": "r²SCAN", "program": "dft", "known_error": "In our tests its isomer shifts missed 16 measured ones by 0.5 mm/s on average, and its quadrupole couplings missed 83 measured ones of various elements, three of them Sb's, by 10% in the median."}, "notes": ["The parameters are for atoms at rest. Velocities are for the γ ray of 37.13 keV. The coupling is eQVzz, for the ground level's tabulated quadrupole moment Q of −543 mb (Stone, IAEA, INDC(NDS)-0833, 2021).", "The isomer shift is against InSb, from the density at the nucleus by a straight line that is fitted to the measured shifts of 16 sites. In our tests that line put InSb itself at +0.47 mm/s, and not at zero. How well it ranks similar crystals hasn't been tested.", "Spin–orbit coupling is left out, which can move the gradients at and beside Sb. In our tests it moved some heavy elements' by next to nothing, and Bi's in Bi₂Se₃ by over half.", "Where the asymmetry is near 1, the signs and Vzz's axis say little.", "The remaining notes are on the crystal's structure and ground state.", "The gap in r²SCAN is typically 20 to 30% too narrow, by our tests."], "caution": "The crystal's structure or ground state is in some doubt; see the notes after the results.", "values": {"sites": {"Sb": {"isomer_shift_mm_per_s": 8.24, "quadrupole_coupling_mm_per_s": 6.63, "Vzz_1e21_V_per_m2": -15.1, "asymmetry": 0.94, "Vzz_axis": "towards a neighbouring O"}}}, "structure": {"cell": {"a": 8.618, "b": 5.17, "c": 5.468, "beta": 124.58}, "sites": [["Sb", "4a", 0, 0.2185, 0], ["O", "4a", 0.0665, 0.0781, 0.7489], ["O", "4a", 0.2403, 0.3804, 0.2622], ["F", "4a", 0.4315, 0.0559, 0.7495]], "relaxed_in": "r²SCAN", "starting_structure": "a calculated one from the Materials Project"}, "ground_state": {"method": "r²SCAN", "program": "dft", "energy_above_hull_meV_per_atom": 24, "magnetic_order": "none"}, "notes_on_the_results": {"notes": ["By Löwdin's projections, Sb's valence shell holds 0.96 s and 1.65 p electrons, of which the p orbital along the axis of Vzz holds 0.57 electrons, and the two across it 0.54 each on average. These counts move charge from anions to cations, so they compare only between sites with like neighbours, and to about 0.03 electron. In our tests an imbalance of under 0.2 electron followed the gradient poorly. In a few test crystals an s electron was worth about −19 mm/s of shift, and a p electron +1.", "The remaining notes are on the crystal's structure and ground state.", "The crystal lies 24 meV per atom above another structure of this formula, one from our own calculations in space group P2_1/c, whose strongest bonds, judged by their lengths, form layers."]}, "run_times": {"this_property": ["r²SCAN single point with electric field gradients (8 atoms, 392 k-points): 17 s on 4 vCPUs (AMD EPYC).", "r²SCAN single point (8 atoms, 392 k-points): 23 s on 4 vCPUs (AMD EPYC).", "Together these used 2.7 vCPU-minutes."]}}